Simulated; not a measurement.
{"formula": "Cd5TeS4", "space_group": "I-4m2", "property": "band gap under pressure", "method": {"name": "r²SCAN+rVV10, from cells of slightly less and more volume with the shape and atoms relaxed, at 0 K", "program": "dft", "known_error": "In our tests of r²SCAN on nine mostly stiff crystals without moments, the gap's dE/d ln V was on average 1.0 eV from the measured one and its dE/dP 7 meV per GPa, though a soft crystal's error per GPa can be many times that."}, "notes": ["The slopes leave out spin–orbit coupling, which can change them.", "The remaining notes are on the crystal's structure and ground state.", "Without spin–orbit coupling, a narrow gap in r²SCAN+rVV10 of a compound of Sb, Te, Hg or Tl can be too wide as well as too narrow.", "With spin–orbit coupling a gap in r²SCAN+rVV10 is usually too narrow, so it needn't be nearer the real one than the gap without."], "caution": "The crystal's structure or ground state is in some doubt; see the notes after the results.", "structure": {"cell": {"a": 4.256, "c": 29.538}, "sites": [["Cd", "2a", 0, 0, 0], ["Cd", "4e", 0, 0, 0.1896], ["Cd", "4e", 0, 0, 0.4056], ["Te", "2c", 0, 0.5, 0.25], ["S", "4f", 0, 0.5, 0.0472], ["S", "4f", 0, 0.5, 0.6418]], "relaxed_in": "r²SCAN+rVV10", "starting_structure": "a calculated one from the Materials Project"}, "values": {"gap_slope_with_pressure_meV_per_GPa": 47.5, "gap_slope_with_log_volume_eV": -2.75, "least_direct_gap_slope_with_log_volume_eV": -2.37, "hydrostatic_bulk_modulus_GPa": 57.9}, "ground_state": {"method": "r²SCAN+rVV10", "program": "dft", "energy_above_hull_meV_per_atom": 23, "band_gap_eV": 0.9, "band_gap_with_spin_orbit_eV": 0.75, "magnetic_order": "none"}, "notes_on_the_results": {"notes": ["With 2% less and more volume (steps of 0.02 in ln V), and the shape and atoms relaxed, the pressure changes by +1.21 and −1.11 GPa, which is a bulk modulus of 57.9 GPa. Each 1% of volume changes a by 0.28% and c by 0.44%.", "The r²SCAN+rVV10 gap changes by +54 meV when squeezed and by −56 meV when stretched, so dE/d ln V is −2.75 eV and dE/dP is 47.5 meV per GPa.", "The least direct gap changes by +46 meV when squeezed and by −49 meV when stretched, so its dE/d ln V is −2.37 eV and its dE/dP is 40.9 meV per GPa.", "The remaining notes are on the crystal's structure and ground state.", "Learned potentials relaxed some other structures of this formula and put them higher, and DFT didn't calculate them, so one may still be lower."]}, "run_times": {"this_property": ["r²SCAN+rVV10 relaxation in a fixed cell, 7 runs (10 atoms, 144 k-points): from 8 s (1 step) to 16 s (3 steps) on 16 vCPUs (AMD EPYC), summing to 73 s.", "r²SCAN+rVV10 single point with band energies, 3 runs (10 atoms, bands at 35 k-points): from 22 s (128 k-points) to 28 s (100 k-points) on 4 vCPUs (AMD EPYC), summing to 73 s.", "Together these used 24 vCPU-minutes."]}}